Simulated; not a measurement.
{"formula": "AgRuO3", "space_group": "Pmmm", "property": "band gap", "method": {"name": "HSE06, without phonons or spin–orbit coupling", "program": "dft", "known_error": "In our tests HSE06 left no gap in two magnets that are measured to have one of about 1 eV or more."}, "notes": ["The calculation keeps the crystal's symmetry, so it could miss a gap that needs orbitals or charges to order, or atoms to pair.", "Spin–orbit coupling, which is left out, can open a gap in a partly filled 4d or 5d shell.", "An atomic sphere holds only a third to three quarters of a 4d or 5d ion's spin.", "The remaining notes are on the crystal's structure and ground state.", "Without a U, r²SCAN can turn an insulating oxide or halide with moments into a metal.", "r²SCAN can give a metal moments that are too large, or that the real one lacks, and can choose the wrong order."], "caution": "Some of these results are doubtful; see the notes after them.", "structure": {"cell": {"a": 3.056, "b": 3.669, "c": 5.344}, "sites": [["Ag", "1a", 0, 0, 0], ["Ru", "1h", 0.5, 0.5, 0.5], ["O", "1d", 0.5, 0, 0.5], ["O", "2r", 0, 0.5, 0.2542]], "relaxed_in": "r²SCAN", "starting_structure": "a calculated one from the Alexandria database"}, "values": {"band_gap_eV": 0.0, "sizes_of_the_largest_moments_within_atomic_spheres_μB": {"Ru": 1.35, "O": 0.18, "Ag": 0.18}}, "ground_state": {"method": "r²SCAN", "program": "dft", "energy_above_hull_meV_per_atom": 14, "band_gap_eV": 0.0, "magnetic_order": "antiferromagnetic"}, "notes_on_the_results": {"notes": ["The bands touch, cross or nearly do, so any gap is under 0.05 eV.", "The band edges aren't followed once the gap has closed, so how far the bands overlap or have crossed is unknown.", "HSE06's run for the gap ends with other moments than the ground state's: the net moment per formula unit goes from 0.00 to 0.99 μB.", "The remaining notes are on the crystal's structure and ground state.", "The crystal lies 14 meV per atom above another structure of this formula, one from our own calculations in space group R-3c.", "The ground state leaves out spin–orbit coupling, which is strong on Ru, and can change or remove the moments, and with them the order and any gap."]}, "run_times": {"this_property": ["HSE06 single point with band energies (10 atoms, 180 k-points, bands at 8 k-points, spin-polarised): 11 min on 16 vCPUs (AMD EPYC).", "PBEsol+U single point, 6 runs (10 atoms, 3×3×3 k-mesh, spin-polarised): 4 to 7 s each on 4 vCPUs (Intel Xeon), summing to 38 s.", "PBEsol+U search for the lowest filling of the orbitals (10 atoms, 3×3×3 k-mesh, spin-polarised, light settings): 34 s on 4 vCPUs (Intel Xeon).", "HSE06 single point with band energies (10 atoms, 180 k-points, bands at 8 k-points, spin-polarised): 74 s on 16 vCPUs (AMD EPYC).", "Together these used 3.4 vCPU-hours."]}}